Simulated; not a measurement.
{"series": "Responses to fields and strains: Wurtzites with 4 B on cation sites, in a cell of 48 formula units, as a film at -1% strain", "what_changes": "the host", "about": "These values are gathered from the members' own records, and the series may have further members that aren't given here. A pair of members is compared in the methods that have both. The methods disagree on it if two put it in opposite orders, each by more than any stated margin, and it's otherwise too close to tell if one is within that margin. Signs are counted likewise. A percentage is null where the mean size is within the margin. Agreement between methods doesn't show that they're right.", "quantities": [{"quantity": "the wurtzite phase's static permittivity along c", "methods_and_checks": [{"for": ["AlN", "Al0.75Sc0.25N", "Al0.67Sc0.33N"], "about": "DFT, for one domain at 0 K, from structures that the learned potential PET-MAD proposed. Each functional has its own relaxations. Against measurements, the static permittivity of stress-free cells in r²SCAN+rVV10 had errors of −35 to +15% (9 values) in AlN and its alloys."}, {"for": ["GaN"], "about": "DFT, for one domain at 0 K, from structures that the learned potential PET-MAD proposed. Each functional has its own relaxations. Against measurements, the static permittivity of stress-free cells in r²SCAN+rVV10 had errors of +0 to +1% (2 values) in GaN."}], "members": [{"member": "AlN", "r²SCAN+rVV10": 9.49, "r²SCAN": 9.54, "PBEsol": 10.01, "LDA": 9.72}, {"member": "GaN", "r²SCAN+rVV10": 10.89, "r²SCAN": 11.03, "PBEsol": 11.36, "LDA": 10.85}, {"member": "Al0.75Sc0.25N", "r²SCAN+rVV10": 11.69, "r²SCAN": 11.72, "PBEsol": 12.51, "LDA": 12.29}, {"member": "Al0.67Sc0.33N", "r²SCAN+rVV10": 15.9, "r²SCAN": 15.35, "PBEsol": 17.19, "LDA": 18.33}], "agreement": {"margin": 0.05, "all methods": {"on_each_member's_sign": {"agree": 4, "disagree": 0}, "on_each_pair's_order": {"agree": 6, "disagree": 0}}, "r²SCAN against r²SCAN+rVV10": {"on_each_member's_sign": {"agree": 4, "disagree": 0}, "on_each_pair's_order": {"agree": 6, "disagree": 0}, "mean_difference": -0.0825, "mean_absolute_difference_as_percent_of_the_mean_size": 1.6, "mean_absolute_difference_in_changes_between_members_as_percent_of_their_mean_size": 10.4}, "PBEsol against r²SCAN+rVV10": {"on_each_member's_sign": {"agree": 4, "disagree": 0}, "on_each_pair's_order": {"agree": 6, "disagree": 0}, "mean_difference": 0.775, "mean_absolute_difference_as_percent_of_the_mean_size": 6.5, "mean_absolute_difference_in_changes_between_members_as_percent_of_their_mean_size": 13.8}, "LDA against r²SCAN+rVV10": {"on_each_member's_sign": {"agree": 4, "disagree": 0}, "on_each_pair's_order": {"agree": 6, "disagree": 0}, "mean_difference": 0.805, "mean_absolute_difference_as_percent_of_the_mean_size": 6.9, "mean_absolute_difference_in_changes_between_members_as_percent_of_their_mean_size": 38.8}}}, {"quantity": "the wurtzite phase's e33, in C/m²", "methods_and_checks": [{"for": ["AlN", "Al0.75Sc0.25N", "Al0.67Sc0.33N"], "about": "DFT, for one domain at 0 K, from structures that the learned potential PET-MAD proposed. Each functional has its own relaxations. Against measurements, the constants e of stress-free cells in r²SCAN+rVV10 had errors of −13 to +24% (14 values) in AlN and its alloys."}, {"for": ["GaN"], "about": "DFT, for one domain at 0 K, from structures that the learned potential PET-MAD proposed. Each functional has its own relaxations. This quantity wasn't checked against measurements in GaN."}], "members": [{"member": "AlN", "r²SCAN+rVV10": 1.16, "r²SCAN": 1.1, "PBEsol": 1.29, "LDA": 1.36}, {"member": "GaN", "r²SCAN+rVV10": 0.43, "r²SCAN": 0.33, "PBEsol": 0.47, "LDA": 0.55}, {"member": "Al0.75Sc0.25N", "r²SCAN+rVV10": 1.96, "r²SCAN": 1.88, "PBEsol": 2.08, "LDA": 2.22}, {"member": "Al0.67Sc0.33N", "r²SCAN+rVV10": 1.77, "r²SCAN": 1.78, "PBEsol": 1.93, "LDA": 1.91}], "agreement": {"margin": 0.015, "all methods": {"on_each_member's_sign": {"agree": 4, "disagree": 0}, "on_each_pair's_order": {"agree": 6, "disagree": 0}}, "r²SCAN against r²SCAN+rVV10": {"on_each_member's_sign": {"agree": 4, "disagree": 0}, "on_each_pair's_order": {"agree": 6, "disagree": 0}, "mean_difference": -0.0575, "mean_absolute_difference_as_percent_of_the_mean_size": 4.7, "mean_absolute_difference_in_changes_between_members_as_percent_of_their_mean_size": 6.7}, "PBEsol against r²SCAN+rVV10": {"on_each_member's_sign": {"agree": 4, "disagree": 0}, "on_each_pair's_order": {"agree": 6, "disagree": 0}, "mean_difference": 0.113, "mean_absolute_difference_as_percent_of_the_mean_size": 8.5, "mean_absolute_difference_in_changes_between_members_as_percent_of_their_mean_size": 7.1}, "LDA against r²SCAN+rVV10": {"on_each_member's_sign": {"agree": 4, "disagree": 0}, "on_each_pair's_order": {"agree": 6, "disagree": 0}, "mean_difference": 0.18, "mean_absolute_difference_as_percent_of_the_mean_size": 13.5, "mean_absolute_difference_in_changes_between_members_as_percent_of_their_mean_size": 9.2}}}, {"quantity": "the wurtzite phase's d33 with its plane clamped, in pm/V", "methods_and_checks": [{"for": ["AlN", "Al0.75Sc0.25N", "Al0.67Sc0.33N"], "about": "DFT, for one domain at 0 K, from structures that the learned potential PET-MAD proposed. Each functional has its own relaxations. Against measurements, the constants d of stress-free cells in r²SCAN+rVV10 had errors of −22 to +28% (9 values) in AlN and its alloys."}, {"for": ["GaN"], "about": "DFT, for one domain at 0 K, from structures that the learned potential PET-MAD proposed. Each functional has its own relaxations. This quantity wasn't checked against measurements in GaN."}], "members": [{"member": "AlN", "r²SCAN+rVV10": 2.74, "r²SCAN": 2.62, "PBEsol": 3.27, "LDA": 3.29}, {"member": "GaN", "r²SCAN+rVV10": 0.98, "r²SCAN": 0.78, "PBEsol": 1.13, "LDA": 1.23}, {"member": "Al0.75Sc0.25N", "r²SCAN+rVV10": 7.3, "r²SCAN": 6.91, "PBEsol": 8.52, "LDA": 8.9}, {"member": "Al0.67Sc0.33N", "r²SCAN+rVV10": 8.4, "r²SCAN": 8.32, "PBEsol": 10.29, "LDA": 10.04}], "agreement": {"margin": 0.05, "all methods": {"on_each_member's_sign": {"agree": 4, "disagree": 0}, "on_each_pair's_order": {"agree": 6, "disagree": 0}}, "r²SCAN against r²SCAN+rVV10": {"on_each_member's_sign": {"agree": 4, "disagree": 0}, "on_each_pair's_order": {"agree": 6, "disagree": 0}, "mean_difference": -0.197, "mean_absolute_difference_as_percent_of_the_mean_size": 4.1, "mean_absolute_difference_in_changes_between_members_as_percent_of_their_mean_size": 3.8}, "PBEsol against r²SCAN+rVV10": {"on_each_member's_sign": {"agree": 4, "disagree": 0}, "on_each_pair's_order": {"agree": 6, "disagree": 0}, "mean_difference": 0.947, "mean_absolute_difference_as_percent_of_the_mean_size": 19.5, "mean_absolute_difference_in_changes_between_members_as_percent_of_their_mean_size": 22.0}, "LDA against r²SCAN+rVV10": {"on_each_member's_sign": {"agree": 4, "disagree": 0}, "on_each_pair's_order": {"agree": 6, "disagree": 0}, "mean_difference": 1.01, "mean_absolute_difference_as_percent_of_the_mean_size": 20.8, "mean_absolute_difference_in_changes_between_members_as_percent_of_their_mean_size": 19.5}}}, {"quantity": "the wurtzite phase's thickness coupling kt², in %", "methods_and_checks": [{"for": ["AlN", "Al0.75Sc0.25N", "Al0.67Sc0.33N"], "about": "DFT, for one domain at 0 K, from structures that the learned potential PET-MAD proposed. Each functional has its own relaxations. Against measurements, the coupling of stress-free cells in r²SCAN+rVV10 had errors of −4 to +94% (7 values) in AlN and its alloys."}, {"for": ["GaN"], "about": "DFT, for one domain at 0 K, from structures that the learned potential PET-MAD proposed. Each functional has its own relaxations. This quantity wasn't checked against measurements in GaN."}], "members": [{"member": "AlN", "r²SCAN+rVV10": 3.6, "r²SCAN": 3.3, "PBEsol": 4.5, "LDA": 4.9}, {"member": "GaN", "r²SCAN+rVV10": 0.4, "r²SCAN": 0.3, "PBEsol": 0.5, "LDA": 0.7}, {"member": "Al0.75Sc0.25N", "r²SCAN+rVV10": 12.2, "r²SCAN": 11.1, "PBEsol": 13.8, "LDA": 15.4}, {"member": "Al0.67Sc0.33N", "r²SCAN+rVV10": 9.6, "r²SCAN": 9.8, "PBEsol": 11.5, "LDA": 10.5}], "agreement": {"margin": 0.15, "all methods": {"on_each_member's_sign": {"agree": 4, "disagree": 0}, "on_each_pair's_order": {"agree": 6, "disagree": 0}}, "r²SCAN against r²SCAN+rVV10": {"on_each_member's_sign": {"agree": 4, "disagree": 0}, "on_each_pair's_order": {"agree": 6, "disagree": 0}, "mean_difference": -0.325, "mean_absolute_difference_as_percent_of_the_mean_size": 6.6, "mean_absolute_difference_in_changes_between_members_as_percent_of_their_mean_size": 9.9}, "PBEsol against r²SCAN+rVV10": {"on_each_member's_sign": {"agree": 4, "disagree": 0}, "on_each_pair's_order": {"agree": 6, "disagree": 0}, "mean_difference": 1.13, "mean_absolute_difference_as_percent_of_the_mean_size": 17.4, "mean_absolute_difference_in_changes_between_members_as_percent_of_their_mean_size": 14.7}, "LDA against r²SCAN+rVV10": {"on_each_member's_sign": {"agree": 4, "disagree": 0}, "on_each_pair's_order": {"agree": 6, "disagree": 0}, "mean_difference": 1.43, "mean_absolute_difference_as_percent_of_the_mean_size": 22.1, "mean_absolute_difference_in_changes_between_members_as_percent_of_their_mean_size": 22.0}}}, {"quantity": "the wurtzite phase's C33, in GPa", "methods_and_checks": [{"for": ["AlN", "Al0.75Sc0.25N", "Al0.67Sc0.33N"], "about": "DFT, for one domain at 0 K, from structures that the learned potential PET-MAD proposed. Each functional has its own relaxations. Against measurements, the stiffness of stress-free cells in r²SCAN+rVV10 had errors of −16 to +14% (19 values) in AlN and its alloys."}, {"for": ["GaN"], "about": "DFT, for one domain at 0 K, from structures that the learned potential PET-MAD proposed. Each functional has its own relaxations. Against measurements, the stiffness of stress-free cells in r²SCAN+rVV10 had errors of −2 to +5% (5 values) in GaN."}], "members": [{"member": "AlN", "r²SCAN+rVV10": 423.0, "r²SCAN": 420.0, "PBEsol": 395.0, "LDA": 414.0}, {"member": "GaN", "r²SCAN+rVV10": 434.0, "r²SCAN": 426.0, "PBEsol": 415.0, "LDA": 446.0}, {"member": "Al0.75Sc0.25N", "r²SCAN+rVV10": 269.0, "r²SCAN": 272.0, "PBEsol": 244.0, "LDA": 250.0}, {"member": "Al0.67Sc0.33N", "r²SCAN+rVV10": 211.0, "r²SCAN": 215.0, "PBEsol": 187.0, "LDA": 190.0}], "agreement": {"margin": 1.5, "all methods": {"on_each_member's_sign": {"agree": 4, "disagree": 0}, "on_each_pair's_order": {"agree": 6, "disagree": 0}}, "r²SCAN against r²SCAN+rVV10": {"on_each_member's_sign": {"agree": 4, "disagree": 0}, "on_each_pair's_order": {"agree": 6, "disagree": 0}, "mean_difference": -1.0, "mean_absolute_difference_as_percent_of_the_mean_size": 1.3, "mean_absolute_difference_in_changes_between_members_as_percent_of_their_mean_size": 5.1}, "PBEsol against r²SCAN+rVV10": {"on_each_member's_sign": {"agree": 4, "disagree": 0}, "on_each_pair's_order": {"agree": 6, "disagree": 0}, "mean_difference": -24.0, "mean_absolute_difference_as_percent_of_the_mean_size": 7.2, "mean_absolute_difference_in_changes_between_members_as_percent_of_their_mean_size": 3.4}, "LDA against r²SCAN+rVV10": {"on_each_member's_sign": {"agree": 4, "disagree": 0}, "on_each_pair's_order": {"agree": 6, "disagree": 0}, "mean_difference": -9.25, "mean_absolute_difference_as_percent_of_the_mean_size": 4.6, "mean_absolute_difference_in_changes_between_members_as_percent_of_their_mean_size": 13.2}}}]}